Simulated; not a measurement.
{"formula": "EuFeP2O7", "space_group": "P-1", "property": "Mössbauer parameters", "of": {"nucleus": "151Eu"}, "method": {"name": "r²SCAN", "program": "dft", "known_error": "In our tests its isomer shifts missed 26 measured ones by 1.3 mm/s on average, of a range of 14."}, "notes": ["The parameters are for atoms at rest. Velocities are for the γ ray of 21.54 keV. They are calculated without the U, on the structure and in the magnetic order that r²SCAN+U gave. The coupling is eQVzz, for the ground level's tabulated quadrupole moment Q of +903 mb (Stone, IAEA, INDC(NDS)-0833, 2021).", "The isomer shift is against EuF₃, from the density at the nucleus by a straight line that is fitted to the measured shifts of 26 sites. It spreads the shifts of Eu(II) about half as widely again as they are measured. For Eu(III) it has held only in oxides and a fluoride. Beside Cl and Br, r²SCAN left that ion partly divalent, and its shift 4 mm/s too low. We haven't compared this nucleus's calculated couplings with measured ones.", "Spin–orbit coupling is left out, which can move the gradients at and beside Eu. In our tests it moved some heavy elements' by next to nothing, and Bi's in Bi₂Se₃ by over half.", "The gradients are those of the magnetic state, whose order, uneven filling of the orbitals or slight distortion can give a site a gradient or an asymmetry that the structure's symmetry forbids.", "The remaining notes are on the crystal's structure and ground state.", "r²SCAN can make the volume of a compound of divalent Eu 5% too small.", "r²SCAN puts europium's filled 4f states too high, so the real gap may be much wider than r²SCAN's.", "r²SCAN+U can choose the wrong magnetic order, or give one to a crystal that really has none."], "caution": "The crystal's structure or ground state is in some doubt; see the notes after the results.", "values": {"sites": {"Eu": {"isomer_shift_mm_per_s": -13.0, "quadrupole_coupling_mm_per_s": 12.44, "Vzz_1e21_V_per_m2": 9.9, "asymmetry": 0.6, "Vzz_axis": "towards a neighbouring O"}}}, "structure": {"cell": {"a": 6.735, "b": 6.719, "c": 6.541, "alpha": 66.01, "beta": 89.4, "gamma": 83.34}, "sites": [["Eu", "2i", 0.1364, 0.2341, 0.2825], ["Fe", "2i", 0.3438, 0.4036, 0.72], ["P", "2i", 0.1337, 0.7286, 0.244], ["P", "2i", 0.3631, 0.8613, 0.8365], ["O", "2i", 0.0275, 0.3744, 0.8297], ["O", "2i", 0.0536, 0.8635, 0.3677], ["O", "2i", 0.2258, 0.8983, 0.0274], ["O", "2i", 0.2609, 0.7076, 0.7679], ["O", "2i", 0.3052, 0.5462, 0.3726], ["O", "2i", 0.3725, 0.0908, 0.6597], ["O", "2i", 0.4331, 0.2478, 0.0457]], "relaxed_in": "r²SCAN+U (U = 2.5 eV on Fe)", "starting_structure": "a guess, made by putting other elements into another crystal's structure, and relaxing or resizing it with learned potentials"}, "ground_state": {"method": "r²SCAN+U", "program": "dft", "energy_above_hull_meV_per_atom": 15, "magnetic_order": "ferrimagnetic", "kind_of_order_is_decided_in_this_method": false}, "notes_on_the_results": {"notes": ["No hyperfine field is given, since in our tests at Eu and Gd its contact part was 3 to 8 times the whole measured field.", "The remaining notes are on the crystal's structure and ground state.", "The lowest calculated mixture of competing phases rests on the fitted energy of Fe, with which that metal's compounds are usually off by 0.1 eV for each of its atoms, and seldom by over 0.3. Alloys and other metal-rich compounds of Fe are left out in r²SCAN+U, and one of them might lower the mixture.", "Going by its formulas, the lowest mixture of competing phases holds more trivalent Eu than the crystal does. r²SCAN binds that ion too weakly, and so puts the crystal too low against that mixture.", "The magnetic order is undecided, since the lowest states are too close to rank with confidence.", "The electrons with a U may settle in several states, and this is the lowest that a search found in this cell."]}, "run_times": {"this_property": ["r²SCAN single point, 2 runs (22 atoms, spin-polarised): 36 s (150 k-points) and 41 s (48 k-points) on 16 vCPUs.", "r²SCAN single point with electric field gradients (22 atoms, 150 k-points, spin-polarised): 2.0 min on 16 vCPUs (Intel Xeon).", "Together these used 53 vCPU-minutes."]}}